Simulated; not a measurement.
{"formula": "MgCd4Te5", "space_group": "I-4m2", "property": "self-trapping of a carrier as a small polaron", "of": {"carrier": "hole"}, "method": {"name": "r²SCAN+rVV10 supercell at one k-point, searched from several distortions in PBEsol, with the carrier's self-interaction avoided by taking its energy from an orbital of the distorted, neutral cell and its forces from a run with a twentieth of it", "program": "VASP 6.6.1, with our DFT code for the permittivities", "known_error": "In 34 cases in oxides and halides, of which only three were free holes, it agreed with measurement on whether a carrier traps itself."}, "notes": ["Only a few of the crystal's bonds and sites were distorted, so a trap elsewhere isn't ruled out.", "The values leave out spin–orbit coupling.", "The remaining notes are on the crystal's structure and ground state.", "The gap in r²SCAN+rVV10 is typically 20 to 30% too narrow, by our tests.", "With spin–orbit coupling a gap in r²SCAN+rVV10 is usually too narrow, so it needn't be nearer the real one than the gap without."], "caution": "Some of these results are doubtful; see the notes after them.", "values": {"trapping_energy_eV": 0.0}, "structure": {"cell": {"a": 4.602, "c": 32.477}, "sites": [["Mg", "2a", 0, 0, 0], ["Cd", "4e", 0, 0, 0.1997], ["Cd", "4e", 0, 0, 0.4009], ["Te", "2c", 0, 0.5, 0.25], ["Te", "4f", 0, 0.5, 0.0484], ["Te", "4f", 0, 0.5, 0.6494]], "relaxed_in": "r²SCAN+rVV10", "starting_structure": "a calculated one, made by putting other elements into a structure from the Materials Project or the Crystallography Open Database and relaxing it with the learned potential PET-OMat"}, "ground_state": {"method": "r²SCAN+rVV10", "program": "our DFT code", "energy_above_hull_meV_per_atom": 1, "magnetic_order": "none"}, "notes_on_the_results": {"notes": ["The supercell has 50 atoms, and its images lie 10.3 Å apart. In that cell, at one mean-value k-point, away from Γ, VASP relaxed five starting distortions with PBEsol, in which none bound the hole, and then the likeliest of them with r²SCAN+rVV10. In r²SCAN+rVV10, at that k-point, the undistorted cell's highest filled orbital is 82% on Te and 17% on Cd, counting only what lies within spheres about the atoms.", "No self-trapped hole was found. From the likeliest starting structure it spread too far to count as localised in both functionals, even when the forces that it exerts on the atoms were artificially increased. So the trapping energy is given as 0. A large polaron, wider than the cell, isn't ruled out.", "A starting distortion around a single atom was calculated for Te, and for no other element. The valence-band top is mixed with Cd's 4d levels, which r²SCAN+rVV10 puts too high. That favours a free hole, so a hole that would trap itself may have been missed."]}, "run_times": {"this_property": ["Our DFT code, r²SCAN single point, 2 runs (10 atoms): 7 s (25 k-points) and 15 s (128 k-points) on 4 vCPUs (Intel Xeon Platinum 8488C).", "Our DFT code, r²SCAN single point with band energies, 2 runs (10 atoms, 25 k-points): 10 s (bands at 3 k-points) and 24 s (bands at 49 k-points) on 4 vCPUs.", "Our DFT code, r²SCAN DFPT Γ-point phonons, permittivity and Born charges with their ground state (10 atoms, 49 k-points, 200-point k-mesh for the density and further k-points of its own for the field's response): 3.2 min on 4 vCPUs (AMD EPYC 9R45).", "pydefect, finite-size charge corrections: 3 s on 4 vCPUs (Intel Xeon)."]}}